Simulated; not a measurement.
{"formula": "ScMg2Rh", "space_group": "P4mm", "property": "orbital make-up of the electronic states", "method": {"name": "r²SCAN, with Löwdin's projections of the states", "program": "our DFT code", "known_error": "In our tests on 61 crystals, our DFT code and VASP agreed within 0.05 eV on a centre and 1 point on a share nine times in ten, but another choice of orbitals often changes a share by 10 to 60% of itself, and typically moves a centre by 0.1 eV, or by 0.3 for an early metal's d and 0.7 for a metal's p."}, "notes": ["Our DFT code projects the states on free atoms' orbitals, made orthogonal by Löwdin's method, and our own script averages over energy, so counts and shares are approximate.", "A shell's centre is the mean energy of the middle 80% of its filled states, over all its element's atoms, and its marks are the means around their 10% and 90% points. Its count includes its share of the bonds, so a formally empty shell has one too.", "Energies are from the Fermi level, and states are counted down to −12 eV, or −17 for Sc 3d. A shell may have gaps between its marks, so its centre is a mean and needn't be a level. Weight in a distant band can pull a mark far out, and the centre too.", "Densities of states are of both spins, and are converged to about 5%, except beside narrow peaks and in dips. Those at the Fermi level are averaged over about 0.1 eV, so beside a steep edge they take in its tail.", "The d shell of Sc is wide enough to take in part of the neighbours' states, so its weight in the filled states and at the Fermi level can be too high."], "caution": "Some of these results are doubtful; see the notes after them.", "structure": {"cell": {"a": 3.198, "c": 7.609}, "sites": [["Sc", "1a", 0, 0, 0], ["Mg", "1a", 0, 0, 0.3987], ["Mg", "1b", 0.5, 0.5, 0.6837], ["Rh", "1b", 0.5, 0.5, 0.1931]], "relaxed_in": "r²SCAN", "starting_structure": "a calculated one from the Alexandria database"}, "values": {"filled_shells": {"Sc 3d": {"electrons_per_atom": 1.9, "centre_eV": -1.97, "lower_mark_eV": -3.7, "upper_mark_eV": -0.3}, "Rh 4d": {"electrons_per_atom": 8.6, "centre_eV": -2.65, "lower_mark_eV": -3.8, "upper_mark_eV": -1.6}}, "states_at_the_fermi_level_per_eV_per_atom": 0.45, "mean_states_per_eV_per_atom_in_ranges_from_the_fermi_level": {"−1.5 to 0 eV": 0.46, "−0.3 to 0 eV": 0.46, "0 to 0.3 eV": 0.39, "0 to 1.5 eV": 0.61}, "shares_at_the_fermi_level_percent": {"Sc 3d": 37, "Rh 4d": 20, "the rest": 43}, "states_at_the_fermi_level_per_eV_per_atom_of_its_element": {"Sc 3d": 0.66, "Rh 4d": 0.36}}, "ground_state": {"method": "r²SCAN", "program": "our DFT code", "energy_above_hull_meV_per_atom": 67, "magnetic_order": "none"}, "notes_on_the_results": {"notes": ["Within 1.5 eV of the Fermi level the density of states, per eV and atom and averaged over about 0.1 eV, is highest (1.04) at the upper end of that range. Within 1.5 eV of the Fermi level it is lowest (0.37) at +0.20 eV.", "The rest of the states lies in shells that aren't named, such as most elements' outer s, or in no orbital, as between the atoms. At the Fermi level it is so large that the named shells are a poor description. Most metals' empty p shells aren't projected on, so their neighbours' counts and shares take in part of that weight."]}, "run_times": {"this_property": ["Our DFT code, r²SCAN single point with density of states (4 atoms, 605 k-points, 3,969-point k-mesh for the density of states): 40 s on 4 vCPUs (Intel Xeon)."]}}